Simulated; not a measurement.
{"material": "amorphous SiO₂/largely crystalline HfO₂ with an oxide layer of 75% Sr and 25% Y", "family": "dipole layers between amorphous silica and largely crystalline hafnia", "design": {"dopant": "Y", "codopant": "Sr", "share": 75}, "added_cations_1e14_per_cm2": {"Sr": 5.44, "Y": 1.81}, "method": "Learned potentials made this structure. NEP89 quenched the two films, and PET-MAD relaxed them, and then, with every mass set to 25 u, melted the middle of the stack at 5000 K, held it at 3200 K for 4.5 ps, cooled it to 1400 K in 9 ps and then to 100 K, and relaxed it. r²SCAN at 500 eV (PAW, Γ point, dipole correction) then relaxed it for up to 12 steps, towards 0.12 eV/Å. Atoms tagged 0 stayed where the potentials put them, and those tagged 2 moved as one body. The undoped stacks' and crystalline oxides' values were calculated beforehand in the DFT code, with the same PAW files. A threshold shift is the vacuum step of a blank, which is the same stack with a layer of HfO₂, less this stack's.", "check_against_measurements": "This method missed its check: for six elements, differences between mean shifts were 0.32 V off, where 0.25 was allowed and predicting no change gives 0.44. That supports a large change's direction, and not its size. The other quantities are unchecked. Measured with Sr alone, in other stacks: the most negative of five caps of unknown dose (Kirsch et al., Applied Physics Letters, 2008), whose shifts were 0.25 to 0.6 V in size (Sivasubramani et al., VLSI Symposium 2007). Measured with Y alone, in other stacks: −0.14 V for 0.1 nm of its oxide, and −0.22 V for 0.7 nm (Zheng et al., IEEE Transactions on Electron Devices, 2022).", "limits": "There is no silicon channel, gate metal or fixed charge, and the layer was put at the interface by hand. The potentials have no explicit long-range electrostatics. PET-MAD's energies favour large dipoles more than r²SCAN's do, so it probably exaggerates differences between layers. The slab's free faces can set its gap. The melt's height is fixed by an assumed volume for each oxide, which the added thickness mostly repeats.", "note": "This is one small glass. Its step scatters from glass to glass by 0.6 to 1.2 V, depending on the layer, so only the mean of many is a prediction. A state's shares are as the DFT code divides it among the atoms, and another division would give other shares.", "zero_of_the_shifts": "The blank only adds HfO₂ to HfO₂, which should shift nothing, yet its vacuum step lies 0.26 ± 0.05 V from that of the stack with no layer, for an unknown cause. So the zero of these shifts is unsure by about that much, and those from the blank were mostly more negative than the measured ones.", "threshold_shift_of_all_cells_V": {"mean": -1.021, "standard_error": 0.069, "cells": 126, "mean_from_the_stack_with_no_layer": -0.76}, "r2SCAN": {"vacuum_step_hafnia_less_silica_eV": -1.261, "slab_gap_eV": 3.749, "highest_filled_state_shares": {"O": 0.91, "Si": 0.0, "Hf": 0.01, "Sr": 0.02, "Y": 0.06}, "lowest_empty_state_shares": {"O": 0.39, "Si": 0.0, "Hf": 0.61, "Sr": 0.0, "Y": 0.0}, "threshold_shift_V": -0.361, "largest_force_left_eV_per_angstrom": 0.081, "dopants": {"Sr": {"effective_coordination_number": 5.11, "oxygen_bond_angstrom": 2.527, "share_of_its_oxygens_on_Si": 0.58, "share_of_its_oxygens_on_Hf": 0.42}, "Y": {"effective_coordination_number": 5.06, "oxygen_bond_angstrom": 2.258, "share_of_its_oxygens_on_Si": 0.36, "share_of_its_oxygens_on_Hf": 0.55}}, "Si_O_Si_bridges": 42, "oxygens_on_one_Si": 12, "O_O_bonds": 0}, "structure_from_the_learned_potentials": {"cell_angstrom": [10.5, 10.5, 29.0], "elements": "O Si O Si O O O Si Si Si Si O O O O O O O Si O O O O O O O O Si Si O O O Si Si Si Si O O O O O Si O Si Si O O Si O O O Si Si Si O O Si O O O O O O O O O O Si Si O O Si O O O O Hf O Hf O Hf O O O O O O O Hf O O O O Hf O Hf Hf Hf Hf Hf O O O O O O O O Hf Hf O O O O O O O O Hf Hf O O Hf O Hf O O Hf O Hf O Hf O O Hf O Hf O Hf Hf O Hf O O Sr O Y Sr O Sr O Sr Y O O O Sr O O O Sr", "tags": "11100011011101111000110011011101001011001111000111100000000100000100000112211211111112122112122122112222121111211122211212222222211211212212112211111111111111111", "positions_angstrom": [[8.738, 6.42, 12.407], [1.916, 1.95, 11.882], [6.763, 2.213, 10.128], [8.991, 2.382, 6.296], [5.299, 9.043, 7.195], [9.316, 6.219, 5.21], [2.511, 1.056, 13.04], [9.521, 1.016, 11.261], [4.609, 7.704, 7.778], [1.986, 4.847, 11.404], [6.654, 1.77, 11.712], [1.775, 10.088, 9.988], [9.418, 9.768, 7.557], [5.24, 1.635, 15.489], [6.918, 5.604, 9.55], [3.098, 5.835, 12.011], [4.368, 5.127, 9.469], [3.86, 3.095, 8.083], [1.38, 1.75, 6.655], [6.755, 5.609, 5.202], [2.222, 3.505, 12.3], [4.892, 7.607, 9.383], [10.026, 8.776, 5.209], [5.055, 3.831, 5.943], [6.185, 2.99, 12.666], [0.35, 1.94, 11.426], [8.08, 2.36, 7.65], [5.481, 6.163, 9.978], [9.448, 5.312, 11.453], [0.557, 5.446, 11.826], [10.437, 7.407, 7.408], [8.986, 0.987, 9.716], [5.292, 5.45, 5.876], [2.692, 6.386, 6.227], [2.581, 0.799, 9.312], [8.342, 5.941, 8.836], [5.579, 6.32, 11.588], [9.516, 5.506, 9.816], [0.071, 2.704, 6.568], [8.96, 0.892, 5.591], [2.023, 4.441, 9.819], [4.293, 0.926, 16.553], [4.242, 7.773, 13.437], [0.742, 9.191, 10.881], [9.948, 10.167, 6.059], [8.339, 5.241, 7.395], [8.464, 3.611, 5.377], [7.623, 1.48, 8.955], [10.088, 10.048, 11.668], [1.608, 8.386, 11.906], [5.032, 5.309, 13.913], [4.161, 2.634, 6.561], [5.199, 0.071, 7.71], [8.218, 5.172, 5.776], [0.951, 0.298, 6.057], [2.693, 2.35, 5.889], [10.4, 7.28, 5.777], [2.547, 5.174, 7.32], [3.906, 0.121, 8.688], [10.399, 8.394, 9.77], [8.208, 7.57, 8.676], [5.4, 6.366, 7.243], [3.919, 6.022, 5.193], [6.625, 0.3, 8.418], [1.715, 1.569, 8.218], [5.778, 0.507, 12.123], [4.995, 1.237, 6.584], [9.597, 8.398, 8.407], [3.162, 4.442, 8.648], [3.12, 7.67, 7.121], [1.366, 6.71, 5.375], [4.448, 6.327, 12.798], [2.648, 4.542, 17.974], [1.806, 9.682, 23.803], [1.807, 6.185, 23.807], [5.432, 9.752, 20.064], [3.941, 4.368, 19.626], [1.804, 2.682, 23.804], [6.48, 9.705, 18.038], [7.042, 6.46, 16.521], [3.926, 0.823, 19.778], [2.828, 6.157, 19.999], [2.847, 1.638, 16.773], [5.327, 6.128, 20.104], [7.007, 9.468, 16.165], [4.211, 4.435, 21.794], [8.021, 4.101, 17.924], [9.46, 4.44, 21.793], [2.956, 7.933, 23.379], [2.871, 9.705, 19.479], [10.258, 9.711, 20.125], [9.464, 7.932, 21.794], [4.098, 9.841, 16.483], [2.953, 0.933, 23.376], [6.732, 0.935, 21.99], [9.366, 4.275, 16.208], [0.37, 9.683, 22.274], [5.621, 6.184, 22.278], [1.499, 6.154, 18.486], [9.466, 7.858, 19.693], [9.457, 0.939, 21.791], [1.486, 4.435, 21.989], [9.497, 9.687, 23.742], [9.495, 2.687, 23.744], [8.063, 8.615, 18.532], [9.499, 6.184, 23.749], [0.28, 1.145, 18.095], [0.169, 6.147, 20.173], [3.949, 7.914, 19.556], [9.313, 4.399, 19.69], [6.736, 4.436, 21.988], [8.067, 3.457, 14.981], [0.068, 4.566, 18.101], [5.447, 4.308, 18.219], [4.207, 0.934, 21.794], [7.058, 6.184, 23.807], [4.248, 9.685, 23.751], [0.025, 7.599, 18.01], [6.708, 2.636, 18.656], [8.202, 0.935, 23.375], [7.771, 0.846, 18.419], [4.248, 6.182, 23.747], [8.207, 7.934, 23.378], [1.491, 7.934, 21.988], [2.953, 4.432, 23.378], [7.054, 2.686, 23.805], [6.738, 7.933, 21.99], [5.617, 2.686, 22.277], [7.057, 9.683, 23.804], [9.515, 1.074, 19.614], [5.166, 1.092, 18.037], [5.619, 9.683, 22.278], [2.878, 2.514, 19.484], [9.678, 6.016, 15.442], [0.368, 2.685, 22.274], [8.169, 6.147, 19.612], [8.205, 4.435, 23.377], [1.482, 0.934, 21.987], [1.436, 2.788, 17.74], [0.37, 6.185, 22.278], [5.372, 2.648, 20.18], [6.594, 6.015, 18.363], [4.213, 7.94, 21.796], [4.244, 2.684, 23.746], [3.804, 9.676, 12.048], [2.811, 7.519, 17.824], [7.337, 4.741, 13.328], [4.05, 2.977, 13.943], [8.234, 1.324, 12.202], [7.412, 1.022, 14.62], [8.115, 2.737, 20.05], [0.21, 7.411, 13.588], [8.84, 7.917, 16.391], [8.724, 3.957, 11.856], [5.48, 7.844, 18.2], [2.904, 1.763, 10.557], [4.942, 7.661, 15.756], [10.302, 8.977, 15.378], [0.492, 3.166, 16.031], [0.141, 2.763, 20.126], [1.506, 9.63, 17.061]]}, "structure_after_r2SCAN": {"cell_angstrom": [10.5, 10.5, 29.0], "elements": "O Si O Si O O O Si Si Si Si O O O O O O O Si O O O O O O O O Si Si O O O Si Si Si Si O O O O O Si O Si Si O O Si O O O Si Si Si O O Si O O O O O O O O O O Si Si O O Si O O O O Hf O Hf O Hf O O O O O O O Hf O O O O Hf O Hf Hf Hf Hf Hf O O O O O O O O Hf Hf O O O O O O O O Hf Hf O O Hf O Hf O O Hf O Hf O Hf O O Hf O Hf O Hf Hf O Hf O O Sr O Y Sr O Sr O Sr Y O O O Sr O O O Sr", "tags": "11100011011101111000110011011101001011001111000111100000000100000100000112211211111112122112122122112222121111211122211212222222211211212212112211111111111111111", "positions_angstrom": [[8.753, 6.373, 12.408], [1.919, 1.913, 11.879], [6.781, 2.207, 10.132], [8.991, 2.382, 6.296], [5.299, 9.043, 7.195], [9.316, 6.219, 5.21], [2.51, 0.99, 13.013], [9.53, 0.991, 11.246], [4.609, 7.704, 7.778], [1.996, 4.8, 11.415], [6.674, 1.743, 11.71], [1.768, 10.084, 9.971], [9.418, 9.768, 7.557], [5.288, 1.503, 15.439], [6.914, 5.598, 9.53], [3.102, 5.794, 12.023], [4.364, 5.132, 9.461], [3.86, 3.095, 8.083], [1.38, 1.75, 6.655], [6.755, 5.609, 5.202], [2.231, 3.462, 12.316], [4.893, 7.608, 9.383], [10.026, 8.776, 5.209], [5.055, 3.831, 5.943], [6.221, 2.961, 12.669], [0.358, 1.914, 11.414], [8.08, 2.36, 7.65], [5.485, 6.16, 9.963], [9.454, 5.272, 11.443], [0.562, 5.39, 11.824], [10.437, 7.407, 7.408], [8.99, 0.966, 9.704], [5.292, 5.45, 5.876], [2.692, 6.386, 6.227], [2.58, 0.796, 9.308], [8.342, 5.941, 8.836], [5.585, 6.296, 11.572], [9.513, 5.497, 9.813], [0.071, 2.704, 6.568], [8.96, 0.892, 5.591], [2.034, 4.406, 9.828], [4.329, 0.803, 16.502], [4.259, 7.745, 13.405], [0.754, 9.173, 10.864], [9.948, 10.167, 6.059], [8.339, 5.241, 7.395], [8.464, 3.611, 5.377], [7.628, 1.475, 8.951], [10.094, 10.022, 11.648], [1.623, 8.364, 11.884], [5.06, 5.282, 13.897], [4.161, 2.634, 6.561], [5.199, 0.071, 7.71], [8.218, 5.172, 5.776], [0.951, 0.298, 6.057], [2.693, 2.35, 5.889], [10.4, 7.28, 5.777], [2.547, 5.174, 7.32], [3.906, 0.121, 8.688], [10.409, 8.374, 9.761], [8.208, 7.57, 8.676], [5.4, 6.366, 7.243], [3.919, 6.022, 5.193], [6.625, 0.3, 8.418], [1.715, 1.569, 8.218], [5.789, 0.482, 12.099], [4.995, 1.237, 6.584], [9.597, 8.398, 8.407], [3.162, 4.442, 8.648], [3.12, 7.67, 7.121], [1.366, 6.71, 5.375], [4.466, 6.293, 12.778], [2.674, 4.421, 17.916], [1.787, 9.552, 23.74], [1.788, 6.054, 23.745], [5.436, 9.624, 19.998], [3.959, 4.24, 19.561], [1.786, 2.552, 23.741], [6.499, 9.58, 17.989], [7.066, 6.329, 16.451], [3.938, 0.705, 19.713], [2.842, 6.037, 19.948], [2.892, 1.534, 16.727], [5.341, 5.997, 20.032], [7.022, 9.326, 16.12], [4.192, 4.305, 21.731], [8.047, 3.971, 17.859], [9.442, 4.31, 21.73], [2.938, 7.803, 23.316], [2.89, 9.586, 19.412], [10.27, 9.588, 20.06], [9.446, 7.802, 21.732], [4.116, 9.721, 16.437], [2.935, 0.803, 23.313], [6.713, 0.805, 21.928], [9.423, 4.171, 16.161], [0.352, 9.552, 22.211], [5.603, 6.054, 22.215], [1.528, 6.028, 18.431], [9.49, 7.732, 19.63], [9.439, 0.809, 21.728], [1.467, 4.305, 21.926], [9.479, 9.556, 23.679], [9.477, 2.557, 23.681], [8.078, 8.499, 18.492], [9.48, 6.054, 23.687], [0.286, 1.032, 18.02], [0.183, 6.017, 20.109], [3.972, 7.788, 19.494], [9.326, 4.27, 19.63], [6.717, 4.306, 21.925], [8.12, 3.341, 14.951], [0.096, 4.436, 18.046], [5.463, 4.178, 18.154], [4.189, 0.804, 21.731], [7.04, 6.054, 23.744], [4.23, 9.555, 23.689], [0.047, 7.476, 17.947], [6.731, 2.509, 18.597], [8.184, 0.805, 23.313], [7.797, 0.723, 18.351], [4.23, 6.052, 23.684], [8.189, 7.803, 23.315], [1.472, 7.804, 21.925], [2.935, 4.302, 23.315], [7.036, 2.556, 23.742], [6.72, 7.803, 21.927], [5.599, 2.555, 22.215], [7.038, 9.553, 23.742], [9.531, 0.948, 19.546], [5.197, 0.967, 17.978], [5.6, 9.553, 22.216], [2.89, 2.39, 19.426], [9.714, 5.912, 15.388], [0.35, 2.555, 22.212], [8.192, 6.024, 19.531], [8.187, 4.305, 23.314], [1.464, 0.804, 21.924], [1.464, 2.668, 17.67], [0.352, 6.055, 22.215], [5.38, 2.519, 20.112], [6.614, 5.88, 18.293], [4.194, 7.81, 21.734], [4.226, 2.554, 23.683], [3.827, 9.642, 12.003], [2.842, 7.387, 17.764], [7.382, 4.686, 13.361], [4.114, 2.893, 13.908], [8.245, 1.278, 12.194], [7.491, 0.903, 14.611], [8.119, 2.615, 19.995], [0.229, 7.368, 13.554], [8.86, 7.815, 16.345], [8.735, 3.914, 11.832], [5.51, 7.713, 18.145], [2.911, 1.748, 10.556], [4.971, 7.558, 15.699], [10.296, 8.904, 15.343], [0.55, 3.067, 15.951], [0.143, 2.633, 20.064], [1.529, 9.509, 17.031]]}, "run_times": ["melt and quench of 2 cells with the learned potential PET-MAD, 64 runs (161 atoms): 2,506 to 7,075 s each on 4 vCPUs (AMD EPYC, Intel Xeon).", "r²SCAN relaxation, 128 runs (161 atoms): 135 to 1,122 s each on 16 vCPUs (AMD EPYC, Intel Xeon).", "HSE06 single point, 4 runs (161 atoms): 545 to 1,214 s each on 16 vCPUs (AMD EPYC, Intel Xeon)."]}